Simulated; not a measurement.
{"series": "Core levels of the products of the adsorption of the hydrogen halides on Ge(100)-(2×1), with one OH and one H on each dimer, and every OH on the same side of the row", "what_changes": "the halogen", "about": "These values are gathered from the members' own records, and the series may have further members that aren't given here. A pair of members is compared in the methods that have both. The methods disagree on it if two put it in opposite orders, each by more than any stated margin, and it's otherwise too close to tell if one is within that margin. Signs are counted likewise. A percentage is null where the mean size is within the margin. Agreement between methods doesn't show that they're right.", "quantities": [{"quantity": "shift of the named atom's line from the free molecule's, in eV", "methods_and_checks": ["Plane-wave PAW DFT in VASP 6.6.1, as the difference of total energies with and without a core hole, corrected on a surface for the hole's periodic images. Each functional takes the same structure, which r²SCAN+rVV10 in our DFT code relaxed, mostly from a learned potential's proposal. Each element's binding energies are tied to one measured line, so the functionals' agreement on their size shows little, and it's their changes between members that test them. The runs have a frozen core, and on our test molecules r²SCAN's 2p shifts of Al, Si, P and S were on average 6 to 7% larger than all-electron PySCF's, by up to 0.6 eV, and some metals' were off by as large a share or more. A small shift whose initial- and final-state parts nearly cancel can be off by a larger one. A member with unlike atoms of an element gives the sort that its note names. Unless the quantity names an element, that atom can be of another element from one member to the next, as the one that binds comes first. Outside metals each face has its own zero, its vacuum level, so a change of binding energy between faces includes that of their potentials, and spectra wouldn't show it as it stands. Members can differ in their site and coverage, and their own records have the known errors."], "members": [{"member": "HCl", "note": "2p3/2 of Cl, bonded to Ge of the surface; counted from free HCl's Cl bonded to H", "r²SCAN": -3.84, "HSE06": -3.83, "PBEsol": -3.87}, {"member": "HBr", "note": "3d5/2 of Br (which has no bond to the surface); counted from free HBr's Br bonded to H; its sort is unchecked against measurements", "r²SCAN": -4.95, "HSE06": -4.97, "PBEsol": -4.85}], "agreement": {"margin": 0.1, "all methods": {"on_each_member's_sign": {"agree": 2, "disagree": 0}, "on_each_pair's_order": {"agree": 1, "disagree": 0}}, "HSE06 against r²SCAN": {"on_each_member's_sign": {"agree": 2, "disagree": 0}, "on_each_pair's_order": {"agree": 1, "disagree": 0}, "mean_difference": -0.005, "mean_absolute_difference_as_percent_of_the_mean_size": 0.3, "mean_absolute_difference_in_changes_between_members_as_percent_of_their_mean_size": 2.7}, "PBEsol against r²SCAN": {"on_each_member's_sign": {"agree": 2, "disagree": 0}, "on_each_pair's_order": {"agree": 1, "disagree": 0}, "mean_difference": 0.035, "mean_absolute_difference_as_percent_of_the_mean_size": 1.5, "mean_absolute_difference_in_changes_between_members_as_percent_of_their_mean_size": 11.7}}}]}